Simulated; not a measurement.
{"material": "amorphous Nd₀.₇Al₀.₃O₁.₅ on GaN", "family": "amorphous insulators on GaN and silicon carbide", "design": {"channel": "GaN", "host": "Nd", "guest": "Al", "share": 0.3, "nitrogen": 0}, "what": "one cell of amorphous Nd₀.₇Al₀.₃O₁.₅", "formula": "Al12Nd28O60", "method": "Quenched from the melt with the learned potential PET-MAD, which also gave the vibrations, and relaxed with its cell in r²SCAN (our DFT code). The gap with vibrations is from one snapshot, so its difference from the gap at rest is noisy. A gap is at Γ. It passes over one filled level for every 20 anions, and up to as many empty ones that are spread over fewer than ten atoms. The optical permittivity is from r²SCAN in VASP.", "check_against_measurements": {"summary": "Barriers for holes were compared with 18 photoemission values from three groups, mostly of simple oxides on GaN. A change of insulator within one group's values was 0.63 eV off, against 1.03 eV for predicting no change, but among the metal oxides alone it was hardly better than predicting no change. Barriers for electrons failed the same check (1.6 eV off, no better than no change), and oxynitrides, the interface's own dipole and the other properties are unchecked.", "properties": {"barrier for holes": {"bar": "missed, with an error in a change of 0.63 eV, where 0.5 was allowed and predicting no change gives 1.03", "least_change_taken_as_resolved": "0.65 eV"}}, "failed": {"barrier for electrons": "an error in a change of 1.63 eV, against a bar of 0.50 and 1.60 for predicting no change"}}, "known_limit": "Against 12 measured cases on GaN and SiC, ten of this method's conduction edges were within about 0.8 eV, as often high as low. MgO's was about 3 eV too low, and that of an oxide of Al and Ti 1.5 eV too high. So a change in the barrier for electrons between insulators was no better than predicting none. Where our DFT code holds a lanthanide's 4f shell in the core, it uses pslibrary's PAW files with an added f projector. That projector was set by agreement with VASP, so a repeat in VASP isn't wholly independent.", "caveats": ["The learned potential treated Nd as La. DFT has Nd with its 4f shell in the core, so the edges leave out any 4f levels.", "By our own rule, a cell is partly crystallised if its cations' strongest Bragg peak is over half a perfect crystal's. Glassy ones have 0.15 to 0.4 of it, and some lie between.", "The hybrid's gaps of these glasses can miss those of real films by about 2 eV either way. Silica's is 9.9 eV against a measured 8.9 (Afanas'ev and Stesmans, 2000), and MgO's barriers on GaN are 2.3 eV for holes and 0.1 for electrons, against a measured 1.2 and 2.8 (Supardan and colleagues, 2019)."], "quench_ps": 13.8, "partly_crystallised": false, "density_g_cm3": 5.804, "optical_permittivity_zz": 3.741, "gap_ev": {"r2scan": 4.027, "hse06": 4.992, "dielectric_dependent_pbe0": 5.878, "dielectric_dependent_pbe0_with_vibrations": 5.698}, "cations": {"Al": {"anions_around": 4.083, "median_bond_angstrom": 1.767}, "Nd": {"anions_around": 6.357, "median_bond_angstrom": 2.423}}, "largest_force_left_ev_angstrom": 0.039, "structure_from_learned_potential": {"lattice_angstrom": [[11.669, 0.0, 0.0], [0.0, 11.669, 0.0], [0.0, 0.0, 11.669]], "sites_fractional": [["O", 0.8306, 0.9921, 0.7572], ["Al", 0.261, 0.251, 0.2923], ["Nd", 0.0566, 0.9094, 0.744], ["O", 0.6455, 0.1655, 0.172], ["Al", 0.527, 0.7923, 0.8108], ["O", 0.9931, 0.5222, 0.6692], ["Nd", 0.5357, 0.3425, 0.0827], ["Al", 0.5524, 0.9242, 0.0435], ["O", 0.2525, 0.548, 0.1332], ["Nd", 0.2593, 0.801, 0.2616], ["Nd", 0.5178, 0.2855, 0.5237], ["O", 0.5989, 0.474, 0.2473], ["O", 0.2783, 0.7917, 0.0596], ["O", 0.9234, 0.9884, 0.5384], ["O", 0.6692, 0.8098, 0.7739], ["Nd", 0.9629, 0.3323, 0.2886], ["O", 0.062, 0.829, 0.1907], ["O", 0.3717, 0.2686, 0.1901], ["Nd", 0.187, 0.388, 0.0354], ["O", 0.5193, 0.8017, 0.9648], ["O", 0.7799, 0.33, 0.7911], ["Nd", 0.4334, 0.6214, 0.5858], ["O", 0.4321, 0.0114, 0.0578], ["O", 0.843, 0.6725, 0.5188], ["O", 0.5997, 0.5195, 0.9993], ["O", 0.5616, 0.2813, 0.8949], ["O", 0.8927, 0.529, 0.2923], ["O", 0.8656, 0.3998, 0.0544], ["O", 0.5586, 0.1155, 0.4251], ["Nd", 0.0272, 0.0348, 0.1482], ["Nd", 0.0977, 0.0778, 0.4537], ["Nd", 0.197, 0.3796, 0.5348], ["O", 0.7991, 0.7391, 0.2276], ["O", 0.1811, 0.7906, 0.8424], ["O", 0.0271, 0.2937, 0.4814], ["O", 0.1027, 0.756, 0.6111], ["Nd", 0.5423, 0.8143, 0.3646], ["O", 0.8264, 0.1608, 0.9904], ["Nd", 0.4119, 0.6293, 0.0211], ["Nd", 0.7301, 0.5161, 0.4152], ["O", 0.3105, 0.2397, 0.4378], ["O", 0.001, 0.9071, 0.9521], ["O", 0.4744, 0.6512, 0.7863], ["Nd", 0.1619, 0.6167, 0.7407], ["Al", 0.4852, 0.5565, 0.3036], ["O", 0.3654, 0.4085, 0.9625], ["Nd", 0.4238, 0.9845, 0.5851], ["Nd", 0.9121, 0.4893, 0.8733], ["Al", 0.9264, 0.2683, 0.0075], ["O", 0.7737, 0.1644, 0.6043], ["Nd", 0.8107, 0.844, 0.9081], ["Nd", 0.0818, 0.7309, 0.019], ["O", 0.0148, 0.1408, 0.6969], ["Nd", 0.7577, 0.8526, 0.5972], ["O", 0.2604, 0.5498, 0.5951], ["O", 0.3378, 0.7777, 0.506], ["Nd", 0.9784, 0.7195, 0.353], ["Nd", 0.613, 0.4694, 0.7899], ["O", 0.6082, 0.8969, 0.1812], ["O", 0.1913, 0.1179, 0.269], ["O", 0.5567, 0.619, 0.4238], ["O", 0.7346, 0.9073, 0.3795], ["Nd", 0.3046, 0.9402, 0.9204], ["Al", 0.2368, 0.5174, 0.2801], ["O", 0.4484, 0.6772, 0.2208], ["O", 0.6635, 0.0022, 0.9752], ["Al", 0.8879, 0.0791, 0.6503], ["O", 0.1036, 0.5396, 0.9256], ["Nd", 0.3755, 0.2681, 0.8043], ["Al", 0.1998, 0.8319, 0.5287], ["Nd", 0.4596, 0.0896, 0.2466], ["Al", 0.1042, 0.213, 0.7948], ["Al", 0.7352, 0.0862, 0.0818], ["Nd", 0.859, 0.3483, 0.6072], ["O", 0.2141, 0.968, 0.6006], ["O", 0.4963, 0.1575, 0.6776], ["O", 0.3916, 0.9347, 0.3406], ["O", 0.3627, 0.4938, 0.3612], ["Al", 0.8896, 0.6347, 0.658], ["O", 0.1918, 0.3134, 0.722], ["O", 0.4313, 0.9034, 0.7709], ["Nd", 0.686, 0.1538, 0.8106], ["O", 0.4456, 0.4023, 0.6739], ["O", 0.7935, 0.3187, 0.4008], ["O", 0.1722, 0.3773, 0.2802], ["O", 0.877, 0.6604, 0.9865], ["Al", 0.7519, 0.8788, 0.2321], ["O", 0.6641, 0.4167, 0.5753], ["O", 0.9114, 0.761, 0.7396], ["O", 0.9495, 0.1191, 0.3137], ["O", 0.1525, 0.6291, 0.3328], ["Nd", 0.7624, 0.1147, 0.3908], ["O", 0.7797, 0.5622, 0.7331], ["O", 0.031, 0.2373, 0.1109], ["Nd", 0.7656, 0.5692, 0.1246], ["O", 0.5652, 0.8502, 0.5574], ["O", 0.128, 0.8755, 0.4033], ["O", 0.8229, 0.986, 0.1558], ["O", 0.2074, 0.1213, 0.8614], ["O", 0.0193, 0.2979, 0.8899]]}, "structure_after_r2scan": {"lattice_angstrom": [[11.438, -0.158, -0.042], [-0.158, 11.317, -0.2], [-0.042, -0.2, 11.771]], "sites_fractional": [["O", 0.7931, 0.9823, 0.7465], ["Al", 0.2643, 0.254, 0.3147], ["Nd", 0.0525, 0.9114, 0.7458], ["O", 0.6328, 0.1749, 0.1569], ["Al", 0.5077, 0.7792, 0.8078], ["O", 0.0302, 0.51, 0.6694], ["Nd", 0.5253, 0.342, 0.0811], ["Al", 0.55, 0.9151, 0.0471], ["O", 0.2691, 0.5284, 0.1525], ["Nd", 0.2581, 0.8085, 0.2542], ["Nd", 0.5178, 0.2842, 0.5313], ["O", 0.6058, 0.4871, 0.234], ["O", 0.2721, 0.7817, 0.0537], ["O", 0.9073, 0.9882, 0.5405], ["O", 0.6453, 0.7377, 0.7559], ["Nd", 0.9682, 0.3255, 0.3052], ["O", 0.0679, 0.8444, 0.1834], ["O", 0.3747, 0.2709, 0.2116], ["Nd", 0.1794, 0.3926, 0.0372], ["O", 0.519, 0.7903, 0.9599], ["O", 0.7618, 0.3487, 0.7926], ["Nd", 0.4412, 0.6138, 0.5682], ["O", 0.4259, 0.9958, 0.0747], ["O", 0.8709, 0.6651, 0.5019], ["O", 0.5968, 0.5219, 0.9869], ["O", 0.5375, 0.234, 0.9203], ["O", 0.8965, 0.521, 0.2777], ["O", 0.8726, 0.4162, 0.0342], ["O", 0.5683, 0.1181, 0.4197], ["Nd", 0.0231, 0.0419, 0.1515], ["Nd", 0.0906, 0.0673, 0.4571], ["Nd", 0.1814, 0.3728, 0.5561], ["O", 0.8186, 0.7432, 0.1993], ["O", 0.1768, 0.8027, 0.8431], ["O", 0.0132, 0.2765, 0.4971], ["O", 0.0921, 0.7342, 0.6171], ["Nd", 0.5452, 0.8344, 0.3637], ["O", 0.8165, 0.1692, 0.9809], ["Nd", 0.4032, 0.6242, 0.0259], ["Nd", 0.7358, 0.5171, 0.399], ["O", 0.3161, 0.2426, 0.4583], ["O", 0.9806, 0.9111, 0.9428], ["O", 0.4146, 0.6532, 0.7835], ["Nd", 0.2051, 0.6208, 0.7535], ["Al", 0.4962, 0.5726, 0.298], ["O", 0.3592, 0.4043, 0.966], ["Nd", 0.4158, 0.9799, 0.5904], ["Nd", 0.9298, 0.4907, 0.8568], ["Al", 0.9239, 0.2757, 0.0073], ["O", 0.77, 0.1742, 0.6139], ["Nd", 0.7948, 0.8358, 0.8897], ["Nd", 0.0697, 0.7464, 0.0079], ["O", 0.0064, 0.1209, 0.7198], ["Nd", 0.7592, 0.8282, 0.5891], ["O", 0.2652, 0.5464, 0.5861], ["O", 0.3369, 0.7779, 0.5232], ["Nd", 0.977, 0.7169, 0.3329], ["Nd", 0.6329, 0.5094, 0.7755], ["O", 0.6117, 0.8949, 0.1816], ["O", 0.1835, 0.1212, 0.2833], ["O", 0.5764, 0.6419, 0.4142], ["O", 0.747, 0.8969, 0.3721], ["Nd", 0.3093, 0.9435, 0.9221], ["Al", 0.2468, 0.5193, 0.2994], ["O", 0.4468, 0.6914, 0.221], ["O", 0.6606, 0.9906, 0.9715], ["Al", 0.8737, 0.0759, 0.659], ["O", 0.1225, 0.5507, 0.9272], ["Nd", 0.3843, 0.2774, 0.8045], ["Al", 0.1897, 0.8166, 0.5317], ["Nd", 0.4644, 0.096, 0.2482], ["Al", 0.1061, 0.2026, 0.8061], ["Al", 0.7286, 0.0911, 0.0744], ["Nd", 0.8476, 0.3649, 0.606], ["O", 0.2021, 0.9612, 0.6044], ["O", 0.4984, 0.1589, 0.6777], ["O", 0.3841, 0.9426, 0.3497], ["O", 0.3819, 0.5091, 0.374], ["Al", 0.9455, 0.6435, 0.6374], ["O", 0.1962, 0.298, 0.7298], ["O", 0.4365, 0.91, 0.7751], ["Nd", 0.6767, 0.1588, 0.8117], ["O", 0.4628, 0.4144, 0.6886], ["O", 0.793, 0.3206, 0.4064], ["O", 0.1733, 0.3809, 0.3228], ["O", 0.8707, 0.6586, 0.9596], ["Al", 0.7602, 0.8806, 0.223], ["O", 0.6561, 0.4415, 0.5624], ["O", 0.9041, 0.7709, 0.7271], ["O", 0.9464, 0.1128, 0.3187], ["O", 0.1616, 0.6405, 0.33], ["Nd", 0.7701, 0.1077, 0.4161], ["O", 0.8209, 0.5557, 0.702], ["O", 0.0242, 0.2498, 0.1181], ["Nd", 0.7666, 0.5656, 0.1059], ["O", 0.5711, 0.8679, 0.5553], ["O", 0.1173, 0.8644, 0.4093], ["O", 0.8219, 0.999, 0.151], ["O", 0.2062, 0.1115, 0.8755], ["O", 0.0254, 0.2987, 0.896]]}, "run_times": ["r²SCAN and HSE06 on the channel's crystal in our DFT code (4 atoms): 11 s on 16 vCPUs (Intel Xeon).", "melt, quench and vibrations of the glass with PET-MAD, 6 runs (100 atoms): 1,075 to 3,062 s each on 4 vCPUs (AMD EPYC, Intel Xeon).", "r²SCAN relaxation of the glass in our DFT code, 6 runs (100 atoms): 158 to 390 s each on 16 vCPUs (AMD EPYC, Intel Xeon).", "levels of the glass in our DFT code, once with HSE06 and twice with dielectric-dependent PBE0, 6 runs (100 atoms): 225 to 413 s each on 16 vCPUs (AMD EPYC, Intel Xeon).", "melt and quench of the insulator on the channel with PET-MAD, 10 runs (277 atoms): 815 to 1,832 s each on 16 vCPUs (AMD EPYC, Intel Xeon).", "r²SCAN relaxation of the stack in our DFT code, 10 runs (367 atoms): 494 to 1,113 s each on 16 vCPUs (Intel Xeon)."]}